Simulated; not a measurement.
{"formula": "CuAl2Si2O7F2", "space_group": "Pnma", "property": "phonon spectrum", "method": {"name": "harmonic phonons by finite displacements in r²SCAN", "program": "The DFT code for the forces and phonopy 4.13 for the interpolation, with our own scripts for the force constants and sums", "known_error": "In our tests of r²SCAN on magnetic insulators, mostly with a U, the highest optical frequency at Γ, without any longitudinal shift, was typically 1% from the measured one and at worst 35% (17 crystals), and the entropy, which lacks the spins' part, up to 22% too low (4)."}, "notes": ["The force constants are from frozen waves at 8 distinct wavevectors, on a superlattice that is at least 9 Å across.", "The LO–TO splitting is from Born charges and ε∞ found by perturbation theory with PBEsol+U, on the crystal as relaxed in PBEsol+U, with a U of 7 eV on Cu, so the longitudinal modes and the highest frequency are less sure than the rest.", "The optical frequencies at Γ are without the shift of the longitudinal modes.", "On a superlattice under 10 Å across the displacements may be off by 5% or more, since it has few of the long waves on which they rest.", "The sums over the modes are given whether or not the crystal survives to each temperature, and leave out anharmonicity, thermal expansion and the spins' part.", "An instability between the calculated wavevectors could be missed, as could a weak one to a uniform strain.", "The Debye temperature is that of a Debye spectrum with the same mean frequency, and can lie far from the usual one, which rests on the sound waves.", "The dispersion's lines are in the reciprocal axes of the conventional cell, and run from Γ up to the wave that doubles the primitive cell. A point with * is interpolated, which is least sure for the lowest branches, and can make a real mode imaginary. At ζ = 0 the longitudinal modes have their shift for that direction. On a superlattice under 10 Å across, a low mode with * can be off by half or more, as one was in our test of HfVGe. Only the lowest and the highest modes are listed, and … stands for the rest.", "Wavevectors q are in the reciprocal axes of the conventional cell.", "The remaining notes are on the crystal's structure and ground state.", "r²SCAN can choose the wrong magnetic order, or give one to a crystal that really has none."], "caution": "The crystal's structure or ground state is in some doubt; see the notes after the results.", "values": {"has_imaginary_modes": false, "highest_frequency_cm-1": 1063, "optical_frequencies_at_gamma_cm-1": [99, 100, 103, 111, 112, 126, 134, 142, 148, 150, 150, 159, 172, 174, 177, 178, 185, 200, 200, 201, 206, 211, 215, 220, 221, 224, 230, 239, 244, 245, 248, 249, 252, 252, 275, 275, 277, 277, 281, 283, 287, 289, 290, 290, 292, 305, 308, 310, 323, 324, 327, 329, 336, 336, 346, 352, 353, 355, 356, 357, 362, 363, 371, 374, 378, 391, 393, 396, 400, 401, 407, 412, 419, 419, 428, 429, 437, 443, 449, 450, 456, 461, 462, 471, 471, 476, 476, 479, 480, 486, 489, 492, 492, 502, 503, 503, 504, 506, 509, 517, 519, 521, 526, 536, 541, 549, 553, 557, 559, 566, 575, 581, 582, 591, 592, 594, 596, 609, 609, 610, 615, 634, 638, 641, 661, 663, 663, 667, 670, 674, 678, 686, 696, 735, 746, 751, 752, 859, 873, 874, 894, 896, 899, 905, 907, 907, 932, 936, 944, 946, 947, 948, 964, 964, 966, 968, 975, 978, 980, 989, 995, 1020, 1035, 1040, 1047], "highest_longitudinal_frequency_at_gamma_cm-1": 1063, "frequencies_at_zone_boundary_cm-1": {"q = (0, 1/2, 0)": [54, 54, 59, 59, 103, 103, 114, 114, 126, 126, 147, 147, 147, 147, 165, 165, 169, 169, 180, 180, 200, 200, 205, 205, 211, 211, 212, 212, 227, 227, 242, 242, 256, 256, 260, 260, 270, 270, 271, 271, 278, 278, 281, 281, 283, 283, 294, 294, 312, 312, 314, 314, 325, 325, 327, 327, 332, 332, 354, 354, 360, 360, 365, 365, 371, 371, 381, 381, 388, 388, 401, 401, 404, 404, 413, 413, 429, 429, 429, 429, 443, 443, 458, 458, 461, 461, 464, 464, 477, 477, 477, 477, 486, 486, 497, 497, 503, 503, 504, 504, 515, 515, 525, 525, 530, 530, 531, 531, 552, 552, 560, 560, 574, 574, 583, 583, 586, 586, 602, 602, 603, 603, 635, 635, 641, 641, 657, 657, 660, 660, 670, 670, 682, 682, 696, 696, 740, 740, 751, 751, 866, 866, 897, 897, 898, 898, 907, 907, 934, 934, 942, 942, 942, 942, 960, 960, 965, 965, 968, 968, 993, 993, 1001, 1001, 1035, 1035, 1046, 1046], "q = (1/2, 0, 0)": [86, 86, 86, 86, 111, 111, 118, 118, 131, 131, 144, 144, 149, 149, 152, 152, 174, 174, 175, 175, 198, 198, 200, 200, 209, 209, 211, 211, 220, 220, 227, 227, 243, 243, 255, 255, 263, 263, 263, 263, 281, 281, 289, 289, 298, 298, 302, 302, 318, 318, 324, 324, 333, 333, 338, 338, 347, 347, 348, 348, 354, 354, 358, 358, 374, 374, 377, 377, 381, 381, 395, 395, 399, 399, 414, 414, 429, 429, 440, 440, 440, 440, 446, 446, 448, 448, 467, 467, 474, 474, 484, 484, 487, 487, 500, 500, 500, 500, 517, 517, 523, 523, 527, 527, 533, 533, 536, 536, 558, 558, 561, 561, 562, 562, 582, 582, 592, 592, 596, 596, 610, 610, 622, 622, 629, 629, 655, 655, 661, 661, 665, 665, 675, 675, 682, 682, 743, 743, 752, 752, 867, 867, 881, 881, 895, 895, 905, 905, 943, 943, 954, 954, 955, 955, 961, 961, 962, 962, 972, 972, 982, 982, 1019, 1019, 1027, 1027, 1051, 1051], "q = (1/2, 1/2, 0)": [99, 99, 99, 99, 110, 110, 110, 110, 130, 130, 130, 130, 156, 156, 156, 156, 176, 176, 176, 176, 189, 189, 189, 189, 215, 215, 215, 215, 227, 227, 227, 227, 248, 248, 248, 248, 266, 266, 266, 266, 279, 279, 279, 279, 295, 295, 295, 295, 318, 318, 318, 318, 341, 341, 341, 341, 348, 348, 348, 348, 364, 364, 364, 364, 374, 374, 374, 374, 389, 389, 389, 389, 404, 404, 404, 404, 431, 431, 431, 431, 445, 445, 445, 445, 456, 456, 456, 456, 480, 480, 480, 480, 486, 486, 486, 486, 510, 510, 510, 510, 524, 524, 524, 524, 542, 542, 542, 542, 553, 553, 553, 553, 578, 578, 578, 578, 589, 589, 589, 589, 620, 620, 620, 620, 642, 642, 642, 642, 663, 663, 663, 663, 678, 678, 678, 678, 748, 748, 748, 748, 876, 876, 876, 876, 899, 899, 899, 899, 946, 946, 946, 946, 959, 959, 959, 959, 965, 965, 965, 965, 999, 999, 999, 999, 1042, 1042, 1042, 1042], "q = (1/2, 0, 1/2)": [105, 105, 112, 112, 145, 145, 146, 146, 150, 150, 159, 159, 179, 179, 181, 181, 201, 201, 204, 204, 205, 205, 215, 215, 227, 227, 230, 230, 242, 242, 242, 242, 244, 244, 254, 254, 260, 260, 275, 275, 280, 280, 284, 284, 295, 295, 296, 296, 297, 297, 300, 300, 317, 317, 330, 330, 336, 336, 337, 337, 347, 347, 352, 352, 360, 360, 366, 366, 381, 381, 386, 386, 390, 390, 393, 393, 396, 396, 427, 427, 432, 432, 435, 435, 444, 444, 452, 452, 465, 465, 488, 488, 489, 489, 491, 491, 504, 504, 509, 509, 531, 531, 534, 534, 549, 549, 559, 559, 563, 563, 566, 566, 575, 575, 584, 584, 592, 592, 612, 612, 615, 615, 628, 628, 630, 630, 641, 641, 646, 646, 660, 660, 677, 677, 688, 688, 751, 751, 766, 766, 860, 860, 879, 879, 896, 896, 908, 908, 919, 919, 927, 927, 935, 935, 950, 950, 957, 957, 979, 979, 987, 987, 1019, 1019, 1024, 1024, 1056, 1056], "q = (1/2, 1/2, 1/2)": [108, 108, 108, 108, 144, 144, 144, 144, 158, 158, 158, 158, 184, 184, 184, 184, 196, 196, 196, 196, 212, 212, 212, 212, 227, 227, 227, 227, 239, 239, 239, 239, 254, 254, 254, 254, 263, 263, 263, 263, 284, 284, 284, 284, 295, 295, 295, 295, 305, 305, 305, 305, 320, 320, 320, 320, 336, 336, 336, 336, 350, 350, 350, 350, 366, 366, 366, 366, 371, 371, 371, 371, 391, 391, 391, 391, 419, 419, 419, 419, 439, 439, 439, 439, 452, 452, 452, 452, 468, 468, 468, 468, 488, 488, 488, 488, 514, 514, 514, 514, 531, 531, 531, 531, 548, 548, 548, 548, 567, 567, 567, 567, 585, 585, 585, 585, 600, 600, 600, 600, 619, 619, 619, 619, 638, 638, 638, 638, 652, 652, 652, 652, 683, 683, 683, 683, 758, 758, 758, 758, 870, 870, 870, 870, 900, 900, 900, 900, 921, 921, 921, 921, 945, 945, 945, 945, 967, 967, 967, 967, 999, 999, 999, 999, 1046, 1046, 1046, 1046], "q = (0, 1/2, 1/2)": [113, 113, 117, 117, 146, 146, 148, 148, 157, 157, 163, 163, 180, 180, 183, 183, 195, 195, 201, 201, 208, 208, 212, 212, 225, 225, 236, 236, 238, 238, 244, 244, 252, 252, 254, 254, 262, 262, 266, 266, 272, 272, 278, 278, 288, 288, 291, 291, 297, 297, 302, 302, 320, 320, 320, 320, 329, 329, 342, 342, 349, 349, 352, 352, 362, 362, 366, 366, 380, 380, 391, 391, 395, 395, 400, 400, 413, 413, 420, 420, 425, 425, 434, 434, 440, 440, 449, 449, 474, 474, 486, 486, 490, 490, 496, 496, 507, 507, 509, 509, 520, 520, 533, 533, 552, 552, 558, 558, 564, 564, 575, 575, 582, 582, 586, 586, 591, 591, 601, 601, 614, 614, 617, 617, 641, 641, 644, 644, 650, 650, 656, 656, 672, 672, 686, 686, 752, 752, 764, 764, 862, 862, 881, 881, 900, 900, 906, 906, 915, 915, 924, 924, 940, 940, 956, 956, 965, 965, 968, 968, 994, 994, 1004, 1004, 1040, 1040, 1048, 1048], "q = (0, 0, 1/2)": [113, 113, 118, 118, 148, 148, 150, 150, 152, 152, 160, 160, 177, 177, 183, 183, 189, 189, 203, 203, 213, 213, 224, 224, 231, 231, 233, 233, 238, 238, 244, 244, 247, 247, 253, 253, 261, 261, 270, 270, 270, 270, 275, 275, 277, 277, 289, 289, 294, 294, 308, 308, 315, 315, 328, 328, 336, 336, 342, 342, 348, 348, 356, 356, 365, 365, 371, 371, 379, 379, 389, 389, 392, 392, 395, 395, 404, 404, 420, 420, 424, 424, 438, 438, 442, 442, 454, 454, 476, 476, 476, 476, 488, 488, 498, 498, 506, 506, 518, 518, 521, 521, 531, 531, 542, 542, 561, 561, 569, 569, 572, 572, 574, 574, 583, 583, 600, 600, 601, 601, 612, 612, 626, 626, 635, 635, 645, 645, 646, 646, 659, 659, 672, 672, 688, 688, 749, 749, 767, 767, 858, 858, 881, 881, 906, 906, 911, 911, 915, 915, 922, 922, 936, 936, 956, 956, 958, 958, 976, 976, 986, 986, 1020, 1020, 1023, 1023, 1054, 1054]}, "dispersion_cm-1": {"(ζ, 0, 0)": {"ζ = 0": [0, 0, 0, 99, 100, 103, 111, 112, 126, 134, 142, 148, 150, 150, 159, 172, 173, "…", 1019, 1035, 1040, 1045, 1047], "ζ = 1/4*": [43, 46, 77, 104, 108, 111, 111, 119, 124, 128, 129, 141, 144, 153, 160, 166, "…", 1021, 1033, 1034, 1048, 1050], "ζ = 1/2": [86, 86, 87, 87, 111, 111, 118, 118, 131, 131, 144, 144, 149, 149, 151, 151, 174, 174, 175, 175, 198, 198, 200, 200, 209, 209, 211, 211, 220, 220, "…", 972, 972, 982, 982, 1019, 1019, 1027, 1027, 1051, 1051]}, "(0, ζ, 0)": {"ζ = 0": [0, 0, 0, 99, 101, 103, 111, 112, 126, 134, 142, 148, 150, 150, 159, 172, 173, "…", 1019, 1030, 1035, 1040, 1047], "ζ = 1/4*": [27, 30, 55, 81, 84, 110, 110, 120, 126, 138, 143, 148, 149, 150, 157, "…", 1013, 1032, 1036, 1043, 1047], "ζ = 1/2": [54, 54, 59, 59, 103, 103, 114, 114, 126, 126, 147, 147, 147, 147, 165, 165, 169, 169, 180, 180, 200, 200, 205, 205, 211, 211, 212, 212, 227, 227, "…", 968, 968, 993, 993, 1001, 1001, 1035, 1035, 1046, 1046]}, "(0, 0, ζ)": {"ζ = 0": [0, 0, 0, 99, 100, 103, 111, 112, 128, 134, 142, 148, 150, 150, 159, 172, 173, "…", 1008, 1019, 1035, 1047, 1063], "ζ = 1/4*": [81, 86, 104, 109, 110, 126, 131, 137, 138, 142, 150, 157, 164, 171, 175, "…", 1018, 1020, 1029, 1049, 1056], "ζ = 1/2": [113, 113, 118, 118, 148, 148, 150, 150, 152, 152, 160, 160, 177, 177, 183, 183, 189, 189, 203, 203, 213, 213, 224, 224, 231, 231, 233, 233, 238, 238, "…", 976, 976, 986, 986, 1020, 1020, 1023, 1023, 1054, 1054]}}, "density_of_states": {"bin_width_cm-1": 100, "percent_of_modes": [1, 11, 17, 15, 14, 14, 10, 2, 3, 10, 3]}, "mean_frequency_cm-1": 490, "mean_frequency_by_element_cm-1": {"Cu": 219, "Al": 444, "Si": 594, "O": 547, "F": 369}, "debye_temperature_of_the_mean_frequency_K": 940, "widest_gap_cm-1": 88, "branch_groups": [{"branches": 136, "range_cm-1": [0, 701], "kinetic_energy_percent": {"O": 46, "F": 18, "Al": 17, "Si": 11}}, {"branches": 4, "range_cm-1": [735, 768], "kinetic_energy_percent": {"O": 52, "Si": 41}}, {"branches": 28, "range_cm-1": [856, 1063], "kinetic_energy_percent": {"O": 71, "Si": 28}}], "zero_point_energy_meV_per_atom": 91.1, "vibrational_free_energy_meV_per_atom": {"50 K": 91, "100 K": 90, "200 K": 86, "298 K": 75, "600 K": 11, "1000 K": -125}, "vibrational_entropy_J_per_K_mol_atoms": {"50 K": 0.4, "100 K": 2.2, "200 K": 7.6, "298 K": 13.2, "600 K": 26.6, "1000 K": 38.3}, "isochoric_heat_capacity_J_per_K_mol_atoms": {"50 K": 1.1, "100 K": 4.6, "200 K": 11.6, "298 K": 16.1, "600 K": 21.8, "1000 K": 23.7}, "isochoric_specific_heat_at_298_K_J_per_g_K": 0.696, "mean_on_site_force_constant_N_per_m": {"Cu": 240, "Al": 356, "Si": 727, "O": 349, "F": 188}, "rms_displacement_along_one_axis_at_298_K_Å": {"Cu": 0.072, "Al": 0.059, "Si": 0.055, "O": 0.07, "F": 0.082}, "rms_displacement_along_one_axis_at_0_K_Å": {"Cu": 0.04, "Al": 0.042, "Si": 0.038, "O": 0.051, "F": 0.056}, "rms_displacement_by_axis_at_298_K_Å": {"Cu": {"a": 0.075, "b": 0.055, "c": 0.082}, "Al": {"a": 0.058, "b": 0.058, "c": 0.061}, "Si": {"a": 0.056, "b": 0.053, "c": 0.057}, "O": {"a": 0.072, "b": 0.063, "c": 0.075}, "F": {"a": 0.084, "b": 0.078, "c": 0.082}}}, "structure": {"cell": {"a": 8.866, "b": 14.056, "c": 4.757}, "sites": [["Cu", "4c", 0.1449, 0.25, 0.1381], ["Al", "8d", 0.1312, 0.0498, 0.0957], ["Si", "8d", 0.0616, 0.6464, 0.4044], ["O", "4c", 0.4753, 0.25, 0.7564], ["O", "8d", 0.0134, 0.5582, 0.2001], ["O", "8d", 0.0343, 0.1438, 0.3043], ["O", "8d", 0.2425, 0.6464, 0.4666], ["F", "8d", 0.2463, 0.5316, 0.8952]], "relaxed_in": "r²SCAN", "starting_structure": "a calculated one from the Materials Project"}, "ground_state": {"method": "r²SCAN", "program": "dft", "energy_above_hull_meV_per_atom": 7, "magnetic_order": "antiferromagnetic"}, "notes_on_the_results": {"notes": ["The zone's boundary is listed only where a wave doubles the cell. The softest mode there has 34% of its kinetic energy on O, 21% on Cu, 17% on Al, 16% on Si and 12% on F, and moves the atoms mostly along a.", "The forces are those of its calculated antiferromagnetic order at 0 K.", "The remaining notes are on the crystal's structure and ground state.", "Without a U, the gap in r²SCAN of a compound with moments on an open d shell can be several times too narrow."]}, "run_times": {"this_property": ["r²SCAN single point, 195 runs (spin-polarised): from 62 s (56 atoms, 48 k-points) to 4.9 min (112 atoms, 24 k-points) on 16 vCPUs (AMD EPYC), summing to 8.4 h.", "PBEsol+U single point, 2 runs (56 atoms, 16 k-points, spin-polarised): 65 to 75 s each on 4 vCPUs (AMD EPYC).", "PBEsol+U single point (56 atoms, 72 k-points, spin-polarised): 65 s on 16 vCPUs (AMD EPYC).", "PBEsol+U search for the lowest filling of the orbitals (56 atoms, 6 k-points, spin-polarised, light settings): 75 s on 4 vCPUs (AMD EPYC).", "PBEsol+U relaxation (56 atoms, 16 k-points, spin-polarised, 8 steps): 65 s on 16 vCPUs (AMD EPYC).", "PBEsol+U single point with band energies, 2 runs (56 atoms, 72 k-points, spin-polarised): 1.8 min (bands at 26 k-points) and 2.7 min (bands at 87 k-points) on 16 vCPUs (AMD EPYC).", "PBEsol+U DFPT permittivity and Born charges with their ground state (56 atoms, 30 k-points, 48-point k-mesh for the field's response in a reduced basis, spin-polarised): 9.8 min on 32 vCPUs (AMD EPYC).", "phonopy, phonon spectrum and thermal properties from given force constants (56 atoms): 42 s on 4 vCPUs (Intel Xeon).", "phonopy, phonon density of states from given force constants (56 atoms): 5 s on 4 vCPUs (Intel Xeon).", "phonopy, phonon dispersion from given force constants (56 atoms): 5 s on 4 vCPUs (Intel Xeon).", "Together these used 141 vCPU-hours."]}}